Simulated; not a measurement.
{"formula": "Na2PbGeBr6", "space_group": "R3", "property": "electric field gradients and quadrupole couplings", "method": {"name": "r²SCAN+rVV10", "program": "dft", "known_error": "In our tests on 74 crystals, 83 quadrupole couplings of various elements lay typically 10% from the measured ones, and within 25% four times in five, though small ones can be far off."}, "notes": ["The gradients are for atoms at rest. Vzz is the tensor's principal value of largest size. A coupling is the size of eQVzz/h, for the isotope's tabulated quadrupole moment Q (Stone, IAEA, INDC(NDS)-0833, 2021). A site's number counts its element's sites in the structure's order.", "Spin–orbit coupling is left out, which can move the gradients at and beside Pb. In our tests it moved some heavy elements' by next to nothing, and Bi's in Bi₂Se₃ by over half.", "We haven't compared a gradient at Pb with measurement, so the known error doesn't cover it.", "The remaining notes are on the crystal's structure and ground state.", "Without spin–orbit coupling, the gap in r²SCAN+rVV10 of a halide of Tl or Pb is typically about 10% too narrow.", "With spin–orbit coupling a gap in r²SCAN+rVV10 is usually too narrow, so it needn't be nearer the real one than the gap without."], "values": {"sites": {"Na1": {"Vzz_1e21_V_per_m2": 0.21, "asymmetry": 0.0, "isotope": "23Na", "quadrupole_coupling_size_MHz": 0.518, "highest_NQR_line_MHz": 0.259}, "Na2": {"Vzz_1e21_V_per_m2": 0.094, "asymmetry": 0.0, "isotope": "23Na", "quadrupole_coupling_size_MHz": 0.237, "highest_NQR_line_MHz": 0.118}, "Pb": {"Vzz_1e21_V_per_m2": 0.94, "asymmetry": 0.0}, "Ge": {"Vzz_1e21_V_per_m2": -0.15, "asymmetry": 0.0, "isotope": "73Ge", "quadrupole_coupling_size_MHz": 0.713, "highest_NQR_line_MHz": 0.119}, "Br1": {"Vzz_1e21_V_per_m2": 18.6, "asymmetry": 0.38, "Vzz_axis": "at 18° to its shortest bond (to Ge)", "isotope": "79Br", "quadrupole_coupling_size_MHz": 139, "highest_NQR_line_MHz": 71.1}, "Br2": {"Vzz_1e21_V_per_m2": 18.6, "asymmetry": 0.41, "Vzz_axis": "at 18° to its shortest bond (to Ge)", "isotope": "79Br", "quadrupole_coupling_size_MHz": 139, "highest_NQR_line_MHz": 71.4}}}, "structure": {"cell": {"a": 7.317, "c": 19.854}, "sites": [["Na", "3a", 0, 0, 0], ["Na", "3a", 0, 0, 0.4928], ["Pb", "3a", 0, 0, 0.1905], ["Ge", "3a", 0, 0, 0.6848], ["Br", "9b", 0.01, 0.7073, 0.5975], ["Br", "9b", 0.0221, 0.341, 0.7599]], "relaxed_in": "r²SCAN+rVV10", "starting_structure": "a calculated one from the Alexandria database"}, "ground_state": {"method": "r²SCAN+rVV10", "program": "dft", "energy_above_hull_meV_per_atom": 35, "magnetic_order": "none"}, "notes_on_the_results": {"notes": ["By Löwdin's projections, Br1's p orbital along the axis of Vzz holds 1.67 electrons, and the two across it 1.90 each on average; Br2's p orbital along the axis of Vzz holds 1.68 electrons, and the two across it 1.90 each on average. These counts move charge from anions to cations, so they compare only between sites with like neighbours, and to about 0.03 electron. In our tests such counts followed large changes of a gradient, but not always those of about 10%."]}, "run_times": {"this_property": ["r²SCAN+rVV10 single point with electric field gradients (10 atoms, 5×5×5 k-mesh): 35 s on 4 vCPUs (Intel Xeon).", "r²SCAN+rVV10 single point (10 atoms, 5×5×5 k-mesh): 53 s on 4 vCPUs (Intel Xeon).", "Together these used 5.9 vCPU-minutes."]}}